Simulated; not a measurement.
{"material": "amorphous SiO₂/largely crystalline HfO₂ with an oxide layer of 50% Al and 50% B", "family": "dipole layers between amorphous silica and largely crystalline hafnia", "design": {"dopant": "Al", "codopant": "B", "share": 50}, "added_cations_1e14_per_cm2": {"Al": 3.63, "B": 3.63}, "method": "Learned potentials made this structure. NEP89 quenched the two films, and PET-MAD relaxed them, and then, with every mass set to 25 u, melted the middle of the stack at 5000 K, held it at 3200 K for 4.5 ps, cooled it to 1400 K in 9 ps and then to 100 K, and relaxed it. r²SCAN at 500 eV (PAW, Γ point, dipole correction) then relaxed it for up to 12 steps, towards 0.12 eV/Å. Atoms tagged 0 stayed where the potentials put them, and those tagged 2 moved as one body. The undoped stacks' and crystalline oxides' values were calculated beforehand in the DFT code, with the same PAW files. A threshold shift is the vacuum step of a blank, which is the same stack with a layer of HfO₂, less this stack's.", "check_against_measurements": "This method missed its check: for six elements, differences between mean shifts were 0.32 V off, where 0.25 was allowed and predicting no change gives 0.44. That supports a large change's direction, and not its size. The other quantities are unchecked. Measured with Al alone, in other stacks: +40 mV for each 10¹⁴/cm² (Suarez-Segovia et al., IEEE Electron Device Letters), and +0.12 V for 0.56 nm of its oxide (Zheng et al., IEEE Transactions on Electron Devices, 2022). No measured shift was compared for B.", "limits": "There is no silicon channel, gate metal or fixed charge, and the layer was put at the interface by hand. The potentials have no explicit long-range electrostatics. PET-MAD's energies favour large dipoles more than r²SCAN's do, so it probably exaggerates differences between layers. The slab's free faces can set its gap. The melt's height is fixed by an assumed volume for each oxide, which the added thickness mostly repeats.", "note": "This is one small glass. Its step scatters from glass to glass by 0.6 to 1.2 V, depending on the layer, so only the mean of many is a prediction. A state's shares are as the DFT code divides it among the atoms, and another division would give other shares.", "zero_of_the_shifts": "The blank only adds HfO₂ to HfO₂, which should shift nothing, yet its vacuum step lies 0.26 ± 0.05 V from that of the stack with no layer, for an unknown cause. So the zero of these shifts is unsure by about that much, and those from the blank were mostly more negative than the measured ones.", "threshold_shift_of_all_cells_V": {"mean": 0.003, "standard_error": 0.094, "cells": 128, "mean_from_the_stack_with_no_layer": 0.268}, "r2SCAN": {"vacuum_step_hafnia_less_silica_eV": -2.208, "slab_gap_eV": 4.219, "highest_filled_state_shares": {"O": 0.94, "Si": 0.0, "Hf": 0.03, "Al": 0.01, "B": 0.03}, "lowest_empty_state_shares": {"O": 0.39, "Si": 0.0, "Hf": 0.6, "Al": 0.0, "B": 0.0}, "threshold_shift_V": 0.918, "largest_force_left_eV_per_angstrom": 0.11, "dopants": {"Al": {"effective_coordination_number": 4.02, "oxygen_bond_angstrom": 1.791, "share_of_its_oxygens_on_Si": 0.27, "share_of_its_oxygens_on_Hf": 0.47}, "B": {"effective_coordination_number": 2.7, "oxygen_bond_angstrom": 1.345, "share_of_its_oxygens_on_Si": 0.18, "share_of_its_oxygens_on_Hf": 0.45}}, "Si_O_Si_bridges": 44, "oxygens_on_one_Si": 8, "O_O_bonds": 0}, "structure_from_the_learned_potentials": {"cell_angstrom": [10.5, 10.5, 29.0], "elements": "O Si O Si O O O Si Si Si Si O O O O O O O Si O O O O O O O O Si Si O O O Si Si Si Si O O O O O Si O Si Si O O Si O O O Si Si Si O O Si O O O O O O O O O O Si Si O O Si O O O Hf Hf O O O O Hf Hf O O Hf O O O Hf Hf O Hf O O O O O O Hf Hf Hf O Hf Hf O O O O O O O O O Hf Hf Hf O O O O Hf Hf O O O Hf O O Hf O Hf Hf O Hf O O O O Hf O O O O O O O Al Al O B O B B Al B O O O O O Al O O", "tags": "00011100100010000111001100100010110000110000111000011111110011111011111012211122112222122111112111222211121111111112222122222211112121212212222211111111111111111111", "positions_angstrom": [[5.39, 8.342, 6.003], [2.246, 3.444, 6.087], [2.34, 6.485, 8.071], [3.555, 8.982, 11.045], [9.066, 5.318, 10.818], [6.544, 9.277, 12.849], [1.194, 2.421, 5.369], [0.856, 8.887, 6.585], [7.692, 4.674, 10.254], [4.861, 2.137, 6.701], [2.404, 6.354, 6.442], [0.125, 1.775, 7.694], [9.833, 9.381, 10.432], [1.341, 10.381, 6.148], [5.27, 7.155, 8.318], [6.27, 3.005, 6.713], [5.158, 4.375, 8.562], [3.118, 3.887, 9.925], [2.074, 1.257, 11.231], [4.769, 9.472, 15.022], [3.773, 2.955, 5.794], [7.704, 4.504, 8.597], [8.988, 10.207, 12.76], [3.868, 5.064, 12.1], [3.962, 6.274, 6.073], [1.108, 8.76, 8.183], [2.559, 8.098, 10.159], [6.443, 4.4, 7.566], [5.823, 9.786, 6.616], [7.312, 9.922, 6.028], [7.509, 10.499, 10.614], [1.628, 7.661, 5.847], [5.484, 5.326, 12.301], [6.408, 2.687, 11.768], [0.986, 2.712, 8.674], [5.941, 8.342, 9.174], [6.418, 5.698, 6.574], [5.719, 9.681, 8.245], [3.202, 0.085, 11.048], [0.857, 8.676, 12.425], [4.353, 1.982, 8.252], [0.433, 1.247, 6.191], [5.031, 0.62, 6.143], [8.786, 10.09, 6.58], [10.339, 9.842, 11.926], [5.055, 8.619, 10.528], [3.284, 8.52, 12.599], [1.553, 7.498, 9.084], [9.752, 8.802, 6.317], [9.444, 0.815, 5.728], [1.853, 4.984, 5.752], [2.71, 4.114, 11.475], [0.11, 5.158, 10.359], [6.045, 9.659, 16.064], [0.747, 0.688, 11.945], [2.582, 2.581, 12.07], [7.445, 10.437, 12.25], [5.199, 2.553, 10.675], [0.121, 3.906, 9.321], [8.699, 10.322, 8.196], [7.548, 8.223, 9.421], [6.398, 5.501, 10.907], [6.044, 3.874, 12.839], [0.39, 6.616, 9.73], [1.627, 1.713, 9.756], [2.088, 3.343, 7.686], [1.248, 4.845, 11.497], [8.438, 9.607, 9.624], [4.45, 3.166, 9.36], [7.67, 3.171, 10.878], [6.775, 1.378, 12.631], [5.295, 6.881, 6.716], [6.992, 0.438, 16.034], [7.747, 0.55, 23.627], [7.419, 9.3, 21.813], [4.149, 5.693, 19.579], [7.357, 0.708, 18.06], [5.987, 7.365, 19.944], [10.188, 0.554, 23.576], [4.89, 9.306, 21.617], [5.829, 3.688, 15.573], [2.15, 3.946, 18.121], [1.057, 4.049, 22.102], [2.496, 4.048, 23.629], [4.938, 7.554, 23.575], [8.893, 5.8, 23.202], [0.814, 3.918, 19.919], [7.747, 4.049, 23.631], [2.17, 2.299, 21.814], [9.928, 2.281, 19.502], [7.375, 5.782, 19.332], [2.84, 9.622, 17.126], [9.982, 3.163, 16.37], [6.163, 0.561, 19.891], [2.497, 0.548, 23.628], [3.61, 7.779, 19.105], [5.627, 9.621, 17.645], [0.93, 0.894, 20.027], [7.419, 2.301, 21.815], [3.642, 5.799, 23.203], [3.642, 9.298, 23.202], [6.307, 4.051, 22.104], [0.82, 7.659, 20.006], [10.434, 5.777, 19.414], [9.602, 8.996, 19.426], [2.169, 9.3, 21.814], [0.649, 9.574, 18.25], [4.3, 4.795, 17.779], [8.758, 2.173, 17.662], [2.091, 5.876, 18.746], [2.936, 3.553, 16.025], [5.978, 4.315, 19.943], [0.803, 2.205, 17.861], [8.233, 9.137, 17.846], [4.717, 2.247, 19.552], [1.056, 0.55, 22.103], [8.893, 2.3, 23.204], [10.188, 4.055, 23.573], [10.142, 2.307, 21.618], [5.856, 2.272, 17.876], [7.748, 7.549, 23.628], [1.057, 7.55, 22.1], [8.892, 9.299, 23.203], [2.497, 7.548, 23.626], [10.141, 9.309, 21.617], [10.141, 5.808, 21.617], [4.927, 9.221, 19.492], [9.43, 7.335, 15.651], [8.774, 7.144, 19.853], [1.842, 7.909, 18.002], [2.169, 5.798, 21.814], [2.05, 0.6, 18.377], [6.307, 7.55, 22.102], [3.376, 2.231, 18.001], [6.306, 0.549, 22.102], [7.373, 6.289, 17.488], [7.42, 5.799, 21.816], [10.188, 7.555, 23.573], [3.633, 0.335, 19.624], [3.642, 2.299, 23.204], [4.892, 2.305, 21.62], [4.937, 4.054, 23.575], [4.938, 0.551, 23.574], [4.891, 5.808, 21.619], [10.258, 7.189, 17.834], [8.854, 0.488, 19.564], [8.324, 3.742, 15.238], [5.804, 8.176, 13.906], [8.061, 7.691, 16.7], [8.852, 4.394, 19.446], [7.065, 3.712, 15.368], [3.377, 3.87, 19.938], [2.021, 8.832, 13.169], [2.283, 2.453, 15.454], [3.101, 10.068, 15.425], [0.018, 7.2, 16.41], [0.257, 4.632, 17.366], [6.765, 8.262, 15.53], [5.651, 6.562, 13.314], [2.994, 1.301, 15.374], [1.969, 9.358, 14.379], [4.632, 3.296, 16.829], [1.354, 7.245, 16.172], [0.931, 2.562, 15.187]]}, "structure_after_r2SCAN": {"cell_angstrom": [10.5, 10.5, 29.0], "elements": "O Si O Si O O O Si Si Si Si O O O O O O O Si O O O O O O O O Si Si O O O Si Si Si Si O O O O O Si O Si Si O O Si O O O Si Si Si O O Si O O O O O O O O O O Si Si O O Si O O O Hf Hf O O O O Hf Hf O O Hf O O O Hf Hf O Hf O O O O O O Hf Hf Hf O Hf Hf O O O O O O O O O Hf Hf Hf O O O O Hf Hf O O O Hf O O Hf O Hf Hf O Hf O O O O Hf O O O O O O O Al Al O B O B B Al B O O O O O Al O O", "tags": "00011100100010000111001100100010110000110000111000011111110011111011111012211122112222122111112111222211121111111112222122222211112121212212222211111111111111111111", "positions_angstrom": [[5.39, 8.342, 6.003], [2.246, 3.444, 6.087], [2.34, 6.485, 8.071], [3.572, 8.976, 11.027], [9.078, 5.27, 10.836], [6.628, 9.142, 12.919], [1.194, 2.421, 5.369], [0.856, 8.887, 6.585], [7.726, 4.594, 10.253], [4.861, 2.137, 6.701], [2.404, 6.354, 6.442], [0.125, 1.775, 7.694], [9.85, 9.317, 10.408], [1.341, 10.381, 6.148], [5.27, 7.155, 8.318], [6.27, 3.005, 6.713], [5.158, 4.375, 8.562], [3.144, 3.834, 9.95], [2.081, 1.208, 11.215], [4.863, 8.972, 15.097], [3.773, 2.955, 5.794], [7.704, 4.504, 8.597], [9.034, 10.117, 12.764], [3.9, 4.939, 12.145], [3.962, 6.274, 6.073], [1.108, 8.76, 8.183], [2.578, 8.104, 10.134], [6.443, 4.4, 7.566], [5.823, 9.786, 6.616], [7.312, 9.922, 6.028], [7.525, 10.408, 10.637], [1.628, 7.661, 5.847], [5.52, 5.161, 12.301], [6.467, 2.573, 11.743], [0.986, 2.712, 8.674], [5.941, 8.342, 9.174], [6.418, 5.698, 6.574], [5.719, 9.681, 8.245], [3.242, 0.077, 11.01], [0.839, 8.56, 12.425], [4.353, 1.982, 8.252], [0.433, 1.247, 6.191], [5.031, 0.62, 6.143], [8.786, 10.09, 6.58], [10.367, 9.744, 11.906], [5.081, 8.608, 10.54], [3.276, 8.486, 12.558], [1.553, 7.498, 9.084], [9.752, 8.802, 6.317], [9.444, 0.815, 5.728], [1.853, 4.984, 5.752], [2.717, 4.043, 11.495], [0.126, 5.14, 10.377], [6.126, 9.145, 16.157], [0.793, 0.572, 11.941], [2.57, 2.514, 12.084], [7.483, 10.317, 12.27], [5.25, 2.495, 10.655], [0.121, 3.906, 9.321], [8.699, 10.322, 8.196], [7.553, 8.192, 9.384], [6.41, 5.368, 10.908], [6.099, 3.726, 12.846], [0.414, 6.604, 9.762], [1.599, 1.703, 9.765], [2.088, 3.343, 7.686], [1.268, 4.799, 11.506], [8.454, 9.562, 9.607], [4.482, 3.146, 9.366], [7.731, 3.077, 10.86], [6.813, 1.266, 12.627], [5.295, 6.881, 6.716], [7.05, -0.063, 16.151], [7.793, -0.073, 23.686], [7.464, 8.677, 21.873], [4.191, 5.026, 19.643], [7.426, 0.104, 18.179], [6.053, 6.769, 20.017], [10.233, -0.068, 23.636], [4.936, 8.683, 21.677], [5.808, 2.883, 15.546], [2.185, 3.327, 18.141], [1.102, 3.426, 22.162], [2.542, 3.425, 23.688], [4.983, 6.931, 23.635], [8.938, 5.177, 23.262], [0.848, 3.286, 19.972], [7.792, 3.426, 23.69], [2.215, 1.676, 21.874], [10.006, 1.65, 19.562], [7.415, 5.202, 19.36], [2.927, 8.954, 17.2], [10.015, 2.495, 16.408], [6.212, -0.064, 19.97], [2.543, -0.074, 23.688], [3.667, 7.127, 19.181], [5.71, 9.017, 17.724], [1.001, 0.268, 20.077], [7.465, 1.678, 21.875], [3.687, 5.176, 23.263], [3.688, 8.675, 23.262], [6.352, 3.428, 22.163], [0.874, 7.032, 20.066], [10.471, 5.149, 19.469], [9.668, 8.378, 19.494], [2.215, 8.677, 21.874], [0.722, 8.929, 18.322], [4.339, 4.137, 17.83], [8.813, 1.569, 17.779], [2.125, 5.232, 18.804], [2.954, 2.917, 16.087], [6.018, 3.719, 20.0], [0.85, 1.552, 17.895], [8.32, 8.553, 17.903], [4.753, 1.617, 19.616], [1.101, -0.073, 22.162], [8.938, 1.677, 23.264], [10.233, 3.432, 23.632], [10.187, 1.684, 21.678], [5.904, 1.667, 17.97], [7.793, 6.926, 23.687], [1.102, 6.927, 22.16], [8.938, 8.676, 23.262], [2.542, 6.925, 23.686], [10.186, 8.686, 21.676], [10.186, 5.186, 21.677], [4.966, 8.58, 19.553], [9.506, 6.734, 15.699], [8.824, 6.536, 19.91], [1.908, 7.256, 18.072], [2.215, 5.175, 21.873], [2.108, -0.042, 18.417], [6.352, 6.927, 22.162], [3.422, 1.608, 18.07], [6.352, -0.074, 22.161], [7.401, 5.758, 17.528], [7.465, 5.176, 21.876], [10.234, 6.932, 23.633], [3.682, -0.304, 19.672], [3.688, 1.676, 23.264], [4.937, 1.682, 21.679], [4.982, 3.431, 23.635], [4.983, -0.072, 23.634], [4.936, 5.185, 21.678], [10.315, 6.544, 17.887], [8.916, -0.138, 19.667], [8.312, 2.952, 15.278], [5.983, 7.932, 13.921], [8.136, 7.136, 16.73], [8.885, 3.816, 19.484], [7.052, 2.896, 15.365], [3.405, 3.234, 20.006], [2.01, 8.575, 13.17], [2.307, 1.812, 15.524], [3.151, 9.424, 15.501], [0.086, 6.555, 16.46], [0.28, 3.968, 17.39], [6.916, 7.826, 15.547], [5.721, 6.378, 13.309], [3.018, 0.655, 15.508], [1.976, 8.73, 14.49], [4.662, 2.63, 16.882], [1.429, 6.576, 16.248], [0.966, 1.909, 15.227]]}, "run_times": ["melt and quench of 2 cells with the learned potential PET-MAD, 64 runs (164 atoms): 2,103 to 6,297 s each on 4 vCPUs (AMD EPYC, Intel Xeon).", "r²SCAN relaxation, 128 runs (164 atoms): 118 to 925 s each on 16 vCPUs (AMD EPYC, Intel Xeon).", "HSE06 single point, 4 runs (164 atoms): 369 to 558 s each on 16 vCPUs (AMD EPYC)."]}